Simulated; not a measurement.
{"material": "amorphous Hf₅₆Si₂₉Sc₁₅ oxide", "nominal_atomic_percent": {"Hf": 19.15, "O": 65.81, "Sc": 5.13, "Si": 9.91}, "how_its_cells_were_made": "The learned potential PET-MAD-S 1.6 cooled 6 melts of about 100 atoms (starting temperature 4300 to 4400 K) at 94 to 98 K/ps, with its pressure corrected to DFT's, to 45% of their starting temperature, and then to 300 K in a few ps. VASP, in r²SCAN+rVV10 without spin, then relaxed each glass's atoms and volume at 0 K. Springs kept the hot anions from pairing. So fast a quench leaves more disorder than a real glass has, and the composition may really crystallise or unmix.", "cell": "Number 1 of 6. One cell's values scatter about the glass's.", "atoms_in_the_cell": {"Hf": 19, "O": 67, "Sc": 6, "Si": 10}, "structure": {"method": "A learned potential's quench, last relaxed in r²SCAN+rVV10 by our DFT code.", "cubic_cell_side_angstrom": 10.924, "positions_angstrom": {"Hf": [[4.14, 10.45, 10.16], [0.74, 5.05, 3.92], [5.91, 4.57, 8.07], [7.4, 1.37, 9.48], [5.14, 6.91, 0.15], [9.1, 5.03, 6.04], [10.39, 2.15, 7.96], [8.17, 3.41, 3.25], [1.4, 7.49, 10.2], [8.68, 7.5, 0.18], [7.68, 7.0, 3.16], [0.13, 2.12, 2.59], [3.8, 0.11, 6.68], [6.07, 1.22, 1.98], [6.56, 10.17, 4.47], [2.9, 2.62, 4.25], [10.19, 4.23, 0.2], [6.98, 1.91, 6.11], [2.34, 4.84, 1.03]], "O": [[7.56, 5.09, 7.33], [0.92, 3.07, 4.23], [2.72, 1.53, 5.89], [7.0, 5.18, 3.27], [0.56, 4.07, 1.94], [0.68, 5.76, 10.9], [5.64, 0.31, 5.89], [9.4, 7.46, 2.18], [2.32, 4.79, 5.54], [8.82, 5.58, 0.13], [7.9, 3.46, 5.29], [3.93, 6.6, 4.64], [9.57, 1.87, 3.96], [9.36, 2.96, 1.62], [6.37, 3.22, 9.78], [10.38, 8.0, 9.59], [1.08, 8.46, 1.1], [7.71, 0.82, 0.66], [1.73, 3.25, 10.84], [10.5, 3.78, 6.86], [4.61, 3.94, 4.72], [6.57, 3.15, 1.94], [10.41, 0.43, 1.47], [5.7, 5.95, 9.56], [5.12, 1.42, 0.04], [4.31, 1.78, 2.93], [4.53, 5.47, 6.94], [6.38, 10.7, 8.98], [9.33, 0.53, 9.74], [3.38, 10.14, 4.74], [3.46, 8.36, 2.61], [9.76, 3.15, 9.58], [5.58, 10.33, 2.7], [2.54, 9.15, 9.52], [3.82, 3.1, 9.26], [3.19, 10.62, 0.87], [8.22, 0.19, 5.59], [9.04, 9.49, 0.72], [3.1, 6.61, 0.09], [8.3, 8.96, 4.19], [9.6, 4.75, 3.84], [5.93, 8.04, 3.76], [7.98, 7.84, 9.02], [1.83, 4.56, 8.59], [4.39, 4.07, 0.64], [1.67, 6.39, 2.61], [6.88, 8.85, 6.32], [1.97, 9.8, 6.92], [1.32, 1.96, 8.59], [10.7, 0.9, 6.26], [9.43, 8.57, 6.9], [5.67, 2.73, 7.23], [7.0, 1.32, 3.78], [2.94, 4.17, 2.82], [4.77, 6.25, 2.18], [1.86, 7.3, 8.04], [10.4, 10.45, 4.16], [3.69, 0.53, 8.57], [9.94, 6.18, 7.79], [1.78, 0.95, 3.28], [4.25, 8.9, 7.54], [5.22, 8.69, 10.21], [8.24, 6.79, 5.24], [8.23, 1.8, 7.71], [6.94, 7.37, 1.16], [0.04, 6.08, 5.44], [1.12, 8.84, 3.58]], "Sc": [[5.1, 4.27, 2.69], [6.21, 8.81, 8.32], [3.48, 10.72, 2.78], [1.4, 10.48, 5.03], [10.3, 9.32, 2.47], [0.99, 5.54, 7.16]], "Si": [[2.66, 8.73, 7.92], [2.16, 3.15, 9.26], [4.89, 2.98, 10.46], [9.66, 0.65, 5.05], [9.46, 7.63, 8.27], [9.21, 0.14, 0.39], [3.9, 5.21, 5.51], [4.53, 7.34, 3.36], [1.86, 7.97, 2.45], [8.3, 8.33, 5.75]]}}, "density": {"method": "The volume that VASP's r²SCAN+rVV10 gave after the learned potential's quench.", "known_error": "It was 4% from the measured density (root mean square) in 45 oxide glasses and dense films.", "g_per_cm3": 6.39}, "thermal_conductivity": {"method": "Calculated by the harmonic theory of Allen and Feldman, in r²SCAN+rVV10 without spin, by our plane-wave PAW DFT code. That relaxed the cell's atoms again at its volume, to 0.003 eV/Å, and found its force constants by perturbation theory, at 500 eV and Γ. They were interpolated to 4×4×4 wavevectors, with the long-ranged forces of the Born charges. A mode's diffusivity sums its couplings to the others by the heat flux, and we gave that sum's delta function a Gaussian's standard deviation of 1.2 meV, which is four spacings of the lower half of the modes. The modes have Bose–Einstein statistics, and the structure is frozen at every temperature. Anharmonicity, the long free paths of sound waves, any electrons' heat and a film's interfaces are left out.", "known_error": "It usually reads low, and it failed its check on films. For about 55 bulk oxide glasses at room temperature, it gave a median 0.8 of the measured value, and 0.65 to 1.1 for eight in ten. About a quarter of those were measured as diffusivities, which we multiplied by our own heat capacities. For 19 oxide and nitride films the median was 0.8 too, but that range was 0.5 to 1.6, and it predicted the changes between one laboratory's films no better than assuming none. In–Zn and In–Ga–Zn oxides read 0.45 to 0.75, and no oxide of Hf or Zr could be checked. Other temperatures are nearly unchecked, and the cold values can be much lower still, as Si₃N₄'s was at 100 K.", "at_300_k_w_per_m_k": 0.678, "along_x_y_and_z_at_300_k_w_per_m_k": [0.701, 0.665, 0.669], "by_temperature_w_per_m_k": {"100 K": 0.335, "150 K": 0.462, "200 K": 0.557, "250 K": 0.627, "300 K": 0.678, "400 K": 0.746, "500 K": 0.786, "600 K": 0.811}}, "dielectric_response": {"method": "Perturbation theory in r²SCAN+rVV10 by our DFT code, on a shifted 2×2×2 mesh, with the ions' part from the harmonic modes at Γ. One soft mode can dominate that part in a cell.", "known_error": "These weren't themselves checked against measurements. In 356 oxide cells both constants were a median 2% above those of a method in VASP, whose static constant erred by about 25% against measured oxides. That one was 1.6 to 1.8 times too high for five of nine films with much La or Zr, and only 0.4 to 0.6 of the four highest measured constants, those of Nb₂O₅, SrTa₂O₆, LaLuO₃ and a bismuth borate.", "electronic_dielectric_constant": 3.63, "static_dielectric_constant": 14.0, "mean_born_charges_e": {"Hf": 4.79, "O": -2.2, "Sc": 3.76, "Si": 3.4}}, "run_times": ["r²SCAN+rVV10 relaxation, perturbation theory with a field and Allen–Feldman sums in our DFT code (102 atoms): 911 s on 16 vCPUs (AMD EPYC)."]}